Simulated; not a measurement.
{"material": "amorphous B₃₈C₃₁N₂₀H₁₁ at 3.148 g/cm³", "family": "covalent amorphous films", "design": {"base": "B", "second": "N", "second_percent": 20, "third": "H", "third_percent": 11, "fourth": "C", "fourth_percent": 31, "packing": 102}, "nominal_atomic_percent": {"B": 38.0, "C": 31.0, "H": 11.0, "N": 20.0}, "method": "One cell of this glass, which learned potentials quenched from the melt and DFT then relaxed. One cell's values scatter about the glass's. Springs hindered gas molecules from forming while it was hot, and where there is Si they also hinder any O from bonding to C or H. The density is an input. So fast a quench leaves far more dangling bonds than a real film has, and the composition may really crystallise or unmix. VASP then calculated the cells in r²SCAN+rVV10 at one k-point, without spin. A cell counts as relaxed if no force is over 0.15 eV/Å. A learned potential proposes how the ions follow a strain or a field, and directions in which it slides are pinned. That can leave one cell's modulus a fifth too high. The moduli are Voigt's averages, an upper bound. Neighbours are counted within 0.4 Å of the sum of their covalent radii but not across four-membered rings, and their means are over the atoms other than hydrogen. The mean bond length averages each kind of bond's median, and leaves out bonds to hydrogen. The formation energy is from the elements' crystals and molecules, whose runs had their own cutoff and k-meshes, with no correction. The electrons' responses are plain r²SCAN's. The spectrum is of independent electrons on a finer mesh, with the empty bands raised by HSE06's shift. The index is at 633 nm, from ε∞ in a finite field, with that spectrum's dispersion. A defect's absorption can pull a cell's index below √ε∞.", "check_against_measurements": {"summary": "Against measurements on deposited films, at their measured densities, this method's mean error, and its root-mean-square error in a change, were: Young's modulus 15% high and 31% (9 cases, and 4 with no value); index 31% high and 76% (10 cases, and 7 with no value); dielectric constant κ 4% low and 23% (13 cases, and 1 with no value). Over amorphous materials of all sorts, they were 1% high and 2% for 50 bond lengths, and 1% high and 13% for 53 coordination numbers. The index did no better than predicting no change. No formation energy or thermal conductivity was compared.", "properties": {"Young's modulus": {"bar": "missed, with an error in a change of 31%, against a bar of 22% and 143% for predicting no change", "least_change_taken_as_resolved": "37%"}, "dielectric constant κ": {"bar": "missed, with an error in a change of 23%, against a bar of 15% and 40% for predicting no change", "least_change_taken_as_resolved": "27%"}, "mean bond length": {"bar": "missed, with an error in a change of 2.7% among films, against a bar of 2% and 22% for predicting no change", "least_change_taken_as_resolved": "4%"}, "mean coordination number": {"bar": "missed, with an error in a change of 13% (15% among films), against a bar of 10% and 69% for predicting no change", "least_change_taken_as_resolved": "17%"}}, "failed": {"refractive index": "an error in a change of 76%, against a bar of 3.5% and 18% for predicting no change"}}, "atoms_in_the_cell": {"B": 41, "C": 34, "H": 12, "N": 21}, "density_g_per_cm3": 3.148, "mean_coordination": 4.167, "mean_bond_length_angstrom": 1.566, "formation_energy_ev_per_atom": 0.017, "pressure_gpa": 36.867, "failures": ["It gave no elastic constants. The learned potential, which proposes the ions' moves, kept sliding into other minima."], "structure_from_the_learned_potential": {"cubic_cell_side_angstrom": 8.484, "positions_angstrom": {"B": [[1.969, 1.767, 1.925], [3.945, 1.487, 0.476], [8.281, 0.716, 6.505], [2.287, 8.416, 0.187], [3.129, 4.513, 4.043], [8.312, 6.546, 3.007], [6.042, 1.125, 7.617], [6.997, 1.879, 1.388], [3.312, 3.592, 0.385], [7.971, 4.144, 2.772], [0.22, 1.034, 3.638], [2.395, 7.479, 6.476], [5.878, 1.142, 3.788], [5.092, 2.539, 4.653], [1.379, 3.195, 3.497], [4.893, 7.289, 0.1], [1.832, 1.781, 7.709], [8.351, 7.278, 8.446], [3.599, 0.617, 6.666], [0.423, 5.009, 1.106], [4.225, 2.832, 7.659], [6.753, 7.834, 6.747], [5.129, 3.718, 6.451], [0.971, 5.396, 7.218], [2.732, 6.114, 0.486], [0.871, 4.789, 4.954], [1.034, 7.943, 2.277], [6.165, 4.796, 3.209], [0.182, 7.156, 5.498], [4.848, 6.446, 6.58], [5.796, 3.472, 8.055], [7.118, 5.425, 5.994], [3.517, 1.925, 2.786], [6.195, 7.047, 4.459], [4.194, 8.325, 5.03], [4.082, 4.478, 1.71], [6.566, 1.678, 5.179], [1.92, 0.479, 4.62], [4.939, 5.611, 8.111], [6.345, 5.302, 1.235], [3.557, 8.348, 2.033]], "C": [[5.846, 6.755, 1.21], [4.596, 4.906, 4.587], [2.792, 4.602, 2.514], [7.485, 2.9, 5.356], [2.194, 6.646, 4.154], [1.976, 4.108, 6.801], [1.501, 3.443, 5.612], [8.023, 8.297, 2.932], [5.716, 3.938, 4.457], [0.234, 3.478, 0.752], [0.41, 2.479, 5.804], [6.924, 7.722, 0.725], [2.661, 3.116, 7.571], [2.268, 5.43, 4.89], [1.823, 5.559, 1.79], [8.043, 2.935, 8.013], [5.292, 8.264, 4.089], [7.552, 5.445, 2.197], [0.357, 1.964, 7.262], [1.397, 6.541, 2.849], [6.577, 4.032, 5.701], [4.531, 1.344, 7.596], [2.826, 5.214, 6.275], [0.677, 2.126, 2.66], [2.366, 0.424, 2.894], [3.013, 3.231, 1.907], [0.562, 1.154, 5.116], [4.295, 5.035, 6.114], [7.702, 7.301, 4.168], [2.512, 3.137, 4.535], [8.082, 2.822, 1.944], [3.601, 2.149, 4.362], [7.08, 0.288, 1.798], [5.899, 1.241, 2.239]], "H": [[4.683, 6.31, 3.124], [4.794, 7.979, 3.14], [1.247, 3.149, 0.655], [7.63, 5.413, 8.133], [4.806, 2.584, 5.894], [3.19, 7.02, 3.896], [5.774, 3.316, 1.9], [5.571, 7.105, 2.17], [7.074, 1.049, 4.155], [0.437, 0.493, 0.684], [7.609, 3.024, 4.295], [7.8, 3.728, 7.327]], "N": [[3.289, 0.967, 5.148], [2.435, 1.342, 0.587], [0.088, 5.787, 8.359], [8.254, 7.766, 6.931], [0.484, 4.248, 3.708], [6.219, 6.63, 6.041], [6.084, 8.173, 8.109], [2.247, 6.246, 7.293], [3.929, 7.551, 6.173], [6.701, 2.33, 8.411], [1.64, 7.559, 5.134], [3.44, 7.508, 0.751], [6.159, 4.831, 8.289], [3.78, 5.069, 0.355], [2.278, 0.271, 7.23], [5.468, 4.285, 2.022], [0.074, 5.65, 5.902], [4.48, 1.113, 1.835], [5.332, 5.939, 3.804], [0.921, 8.067, 0.744], [6.703, 0.784, 6.291]]}}, "structure_relaxed_by_dft": {"cubic_cell_side_angstrom": 8.484, "positions_angstrom": {"B": [[1.907, 1.555, 2.007], [3.922, 1.44, 0.454], [8.28, 0.726, 6.51], [2.253, 8.426, 0.146], [3.145, 4.509, 4.061], [8.311, 6.616, 2.966], [6.032, 1.153, 7.599], [6.972, 1.879, 1.394], [3.393, 3.63, 0.366], [7.978, 4.141, 2.787], [0.167, 1.026, 3.67], [2.4, 7.487, 6.475], [5.872, 1.14, 3.785], [5.125, 2.524, 4.634], [1.37, 3.132, 3.589], [4.857, 7.348, 8.468], [1.825, 1.799, 7.759], [8.325, 7.258, 8.431], [3.576, 0.637, 6.632], [0.413, 5.005, 1.125], [4.221, 2.863, 7.595], [6.758, 7.865, 6.74], [5.143, 3.763, 6.445], [0.951, 5.403, 7.21], [2.734, 6.133, 0.473], [0.807, 5.026, 4.846], [0.957, 7.927, 2.232], [6.195, 4.803, 3.218], [0.187, 7.205, 5.52], [4.837, 6.453, 6.626], [5.767, 3.467, 8.09], [7.085, 5.45, 6.01], [3.571, 2.047, 2.702], [6.213, 7.032, 4.505], [4.19, 8.287, 5.017], [4.124, 4.547, 1.731], [6.592, 1.715, 5.171], [1.917, 0.43, 4.575], [5.019, 5.682, 8.248], [6.348, 5.286, 1.246], [3.515, 8.333, 2.011]], "C": [[5.785, 6.719, 1.135], [4.605, 4.914, 4.601], [2.787, 4.584, 2.524], [7.52, 2.932, 5.365], [2.213, 6.635, 4.167], [1.941, 4.153, 6.794], [1.669, 3.235, 5.695], [7.997, 8.291, 2.885], [5.733, 3.942, 4.462], [0.241, 3.463, 0.781], [0.454, 2.457, 5.81], [6.888, 7.699, 0.705], [2.659, 3.121, 7.533], [2.263, 5.402, 4.902], [1.843, 5.558, 1.806], [8.032, 2.946, 8.033], [5.33, 8.251, 4.116], [7.569, 5.465, 2.205], [0.355, 1.969, 7.298], [1.441, 6.534, 2.858], [6.577, 4.043, 5.747], [4.513, 1.35, 7.576], [2.824, 5.232, 6.291], [0.668, 2.113, 2.699], [2.28, 0.251, 2.885], [3.094, 3.289, 1.894], [0.56, 1.12, 5.114], [4.299, 5.06, 6.11], [7.717, 7.292, 4.189], [2.588, 3.102, 4.554], [8.059, 2.82, 1.979], [3.643, 2.096, 4.278], [7.032, 0.27, 1.788], [5.865, 1.225, 2.23]], "H": [[4.731, 6.335, 3.152], [4.81, 7.972, 3.179], [1.248, 3.117, 0.719], [7.626, 5.377, 8.139], [4.916, 2.517, 5.885], [3.23, 6.983, 3.95], [5.767, 3.3, 1.936], [5.33, 7.115, 2.016], [7.089, 1.151, 4.106], [0.396, 0.471, 0.64], [7.712, 3.124, 4.333], [7.805, 3.747, 7.361]], "N": [[3.291, 0.921, 5.067], [2.405, 1.345, 0.617], [0.081, 5.772, 8.359], [8.243, 7.778, 6.945], [0.499, 4.246, 3.754], [6.212, 6.649, 6.066], [6.071, 8.195, 8.088], [2.237, 6.252, 7.305], [3.925, 7.544, 6.172], [6.684, 2.333, 8.416], [1.648, 7.541, 5.142], [3.425, 7.527, 0.711], [6.185, 4.818, 8.287], [3.809, 5.114, 0.39], [2.261, 0.296, 7.201], [5.489, 4.284, 2.031], [0.051, 5.679, 5.894], [4.441, 1.094, 1.815], [5.368, 5.93, 3.816], [0.895, 8.049, 0.712], [6.71, 0.821, 6.274]]}}, "run_times": ["melt and quenches on learned NEPs in LAMMPS, and an anneal on PET-MAD-S 1.6, 6 runs (107 to 110 atoms): 6,387 to 8,239 s each on 4 vCPUs (AMD EPYC).", "r²SCAN+rVV10 relaxation in VASP, 6 runs (107 to 110 atoms): 524 to 1,245 s each on 16 vCPUs (AMD EPYC, Intel Xeon).", "r²SCAN response to a field in VASP, 4 runs (107 to 110 atoms): 236 to 665 s each on 16 vCPUs (AMD EPYC, Intel Xeon).", "r²SCAN+rVV10 force constants in VASP, 3 runs (110 atoms): 375 to 465 s each on 16 vCPUs (AMD EPYC).", "r²SCAN+rVV10 elastic constants in VASP, 5 runs (107 to 110 atoms): 703 to 1,272 s each on 16 vCPUs (AMD EPYC).", "HSE06 levels in VASP, 4 runs (107 to 110 atoms): 36 to 75 s each on 16 vCPUs (AMD EPYC, Intel Xeon).", "r²SCAN optical spectrum in VASP, 4 runs (107 to 110 atoms): 146 to 237 s each on 16 vCPUs (AMD EPYC, Intel Xeon).", "r²SCAN+rVV10 force constants in VASP, with no result: 232 s on 16 vCPUs (Intel Xeon).", "r²SCAN+rVV10 elastic constants in VASP, with no result: 383 s on 16 vCPUs (AMD EPYC)."]}